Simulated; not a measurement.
{"formula": "Nd3NbO7", "space_group": "Cmcm", "property": "electric field gradients and quadrupole couplings", "method": {"name": "r²SCAN", "program": "our DFT code", "known_error": "In our tests on 74 crystals, 83 quadrupole couplings of various elements lay typically 10% from the measured ones, and within 25% four times in five, though small ones can be far off."}, "notes": ["The gradients are for atoms at rest. Vzz is the tensor's principal value of largest size. A coupling is the size of eQVzz/h, for the isotope's tabulated quadrupole moment Q (Stone, IAEA, INDC(NDS)-0833, 2021). A site's number counts its element's sites in the structure's order.", "Any hyperfine field from the 4f moments of Nd is left out.", "The remaining notes are on the crystal's structure and ground state.", "A real form can lie above another if it is made at high pressure or temperature. DFT can also misrank two forms, as r²SCAN puts rutile above anatase, and hcp Co above bcc.", "Nd is calculated as trivalent, with its 4f electrons held in the core, so their moment and levels are left out. Its PAW file is pslibrary's, regenerated with an added f projector that was set by agreement with VASP.", "The gap in r²SCAN is usually too narrow, but the 4f levels that are left out, above all Pr's and Tb's, can really lie inside a wide gap, and make the real one narrower still."], "caution": "Some of these results are doubtful; see the notes after them.", "values": {"sites": {"Nd1": {"Vzz_1e21_V_per_m2": null}, "Nd2": {"Vzz_1e21_V_per_m2": null}, "Nb": {"Vzz_1e21_V_per_m2": 5.62, "asymmetry": 0.64, "Vzz_axis": "along c", "isotope": "93Nb", "quadrupole_coupling_size_MHz": 43.5, "highest_NQR_line_MHz": 7.0}, "O1": {"Vzz_1e21_V_per_m2": -2.07, "asymmetry": 0.53, "isotope": "17O", "quadrupole_coupling_size_MHz": 1.28, "highest_NQR_line_MHz": 0.367}, "O2": {"Vzz_1e21_V_per_m2": -1.43, "asymmetry": 0.91, "isotope": "17O", "quadrupole_coupling_size_MHz": 0.885, "highest_NQR_line_MHz": 0.237}, "O3": {"Vzz_1e21_V_per_m2": -1.34, "asymmetry": 0.99, "isotope": "17O", "quadrupole_coupling_size_MHz": 0.832, "highest_NQR_line_MHz": 0.22}}}, "structure": {"cell": {"a": 10.975, "b": 7.483, "c": 7.674}, "sites": [["Nd", "4a", 0, 0, 0], ["Nd", "8g", 0.2251, 0.2988, 0.25], ["Nb", "4b", 0, 0.5, 0], ["O", "4c", 0, 0.4283, 0.25], ["O", "8g", 0.1309, 0.0242, 0.25], ["O", "16h", 0.1261, 0.3132, 0.536]], "relaxed_in": "r²SCAN", "starting_structure": "a calculated one from the Materials Project"}, "ground_state": {"method": "r²SCAN", "program": "our DFT code", "energy_above_hull_meV_per_atom": 10, "magnetic_order_without_4f_moments": "none"}, "notes_on_the_results": {"notes": ["In 10²¹ V/m², Vzz comes out as +23.1 (asymmetry 0.95) at Nd1 and +20.1 (asymmetry 0.99) at Nd2. That isn't given as a value, since the 4f electrons are frozen as a round shell, which leaves out their own gradient.", "By Löwdin's projections, Nb's d orbitals hold 3.05 electrons, and dxy + dx²−y² − (dxz + dyz)/2 − dz² is +0.06, with z along the axis of Vzz. These counts move charge from anions to cations, so they compare only between sites with like neighbours, and to about 0.03 electron. A positive imbalance makes Vzz more positive, but uneven p orbitals, which aren't counted, often outweigh it.", "Where the asymmetry is near 1, Vzz's sign and axis say little.", "The remaining notes are on the crystal's structure and ground state.", "The crystal lies 10 meV per atom above another structure of this formula, one from the Materials Project in space group Pnma."]}, "run_times": {"this_property": ["Our DFT code, r²SCAN single point with electric field gradients (22 atoms, 128 k-points): 21 s on 4 vCPUs (AMD EPYC).", "Our DFT code, r²SCAN single point (22 atoms, 128 k-points): 39 s on 4 vCPUs (AMD EPYC).", "Together these used 4.0 vCPU-minutes."]}}